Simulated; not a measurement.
{"material": "amorphous B₀.₈Ti₀.₂O₁.₆ on GaN", "family": "amorphous insulators on GaN and silicon carbide", "design": {"channel": "GaN", "host": "B", "guest": "Ti", "share": 0.2, "nitrogen": 0}, "what": "band alignment of amorphous B₀.₈Ti₀.₂O₁.₆ on GaN(0001)", "method": "The line-up is the mean of 10 stacks in r²SCAN, and the insulator's edges are the median of 6 vibrating cells in dielectric-dependent PBE0. All were quenched with the learned potential PET-MAD. The channel's edges are HSE06's, with spin–orbit coupling. The code is our DFT code, but for the channel's lattice and spin–orbit shift and the permittivity, which are VASP's. The interfaces are abrupt, with no interlayer. A stack has a gap if r²SCAN gives it over 0.3 eV at its one k-point. The others are averaged in, and the barriers are unsound if they are the majority. The optical permittivity is from r²SCAN in VASP.", "check_against_measurements": {"summary": "Barriers for holes were compared with 18 photoemission values from three groups, mostly of simple oxides on GaN. A change of insulator within one group's values was 0.63 eV off, against 1.03 eV for predicting no change, but among the metal oxides alone it was hardly better than predicting no change. Barriers for electrons failed the same check (1.6 eV off, no better than no change), and oxynitrides, the interface's own dipole and the other properties are unchecked.", "properties": {"barrier for holes": {"bar": "missed, with an error in a change of 0.63 eV, where 0.5 was allowed and predicting no change gives 1.03", "least_change_taken_as_resolved": "0.65 eV"}}, "failed": {"barrier for electrons": "an error in a change of 1.63 eV, against a bar of 0.50 and 1.60 for predicting no change"}}, "known_limit": "Against 12 measured cases on GaN and SiC, ten of this method's conduction edges were within about 0.8 eV, as often high as low. MgO's was about 3 eV too low, and that of an oxide of Al and Ti 1.5 eV too high. So a change in the barrier for electrons between insulators was no better than predicting none.", "caveats": ["By our own rule, a cell is partly crystallised if its cations' strongest Bragg peak is over half a perfect crystal's. Glassy ones have 0.15 to 0.4 of it, and some lie between.", "The hybrid's gaps of these glasses can miss those of real films by about 2 eV either way. Silica's is 9.9 eV against a measured 8.9 (Afanas'ev and Stesmans, 2000), and MgO's barriers on GaN are 2.3 eV for holes and 0.1 for electrons, against a measured 1.2 and 2.8 (Supardan and colleagues, 2019)."], "percent_of_stacks_with_a_gap": 100.0, "channel_gap_ev": 3.154, "values": {"electron_barrier_ev": 2.4, "hole_barrier_ev": 1.834, "insulator_gap_ev": 7.388, "density_g_cm3": 1.938, "optical_permittivity": 2.44}, "standard_errors_of_sampling": {"electron_barrier_ev": 0.223, "hole_barrier_ev": 0.235, "insulator_gap_ev": 0.186, "density_g_cm3": 0.039, "optical_permittivity": 0.036}, "partly_crystallised_but_counted_with_the_rest": {"stacks": "0 of 10", "cells_of_the_glass": "0 of 6"}, "definitions": "The barrier for holes is the channel's valence edge less the insulator's, and that for electrons is the insulator's conduction edge less the channel's. By our own rule, the glass's valence edge passes over one filled level for every 20 anions, which in oxides usually puts it 0.2 to 0.7 eV under the highest, and with nitrogen can put it further. Its conduction edge passes over up to as many empty levels that are spread over fewer than ten atoms.", "run_times": ["r²SCAN and HSE06 on the channel's crystal in our DFT code (4 atoms): 11 s on 16 vCPUs (Intel Xeon).", "melt, quench and vibrations of the glass with PET-MAD, 6 runs (130 atoms): 1,421 to 1,975 s each on 4 vCPUs (Intel Xeon).", "r²SCAN relaxation of the glass in our DFT code, 6 runs (130 atoms): 247 to 1,695 s each on 16 vCPUs (AMD EPYC, Intel Xeon).", "levels of the glass in our DFT code, once with HSE06 and twice with dielectric-dependent PBE0, 6 runs (130 atoms): 277 to 676 s each on 16 vCPUs (AMD EPYC).", "melt and quench of the insulator on the channel with PET-MAD, 10 runs (307 atoms): 823 to 2,162 s each on 16 vCPUs (AMD EPYC, Intel Xeon).", "r²SCAN relaxation of the stack in our DFT code, 10 runs (397 atoms): 432 to 955 s each on 16 vCPUs (AMD EPYC, Intel Xeon)."]}